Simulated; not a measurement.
{"what": "The least recoil energy that knocks O off a surface, as in sputtering and in the ion step of plasma atomic layer etching", "surface": "bare cubic TaN(100), then modified (N replaced by O: 4 in the cell, or 5.2 per nm²)", "kick": "It's given to the O atom, along the outward normal.", "series": "Other records change the material, its ending, the modifier, its coverage, the kicked atoms or the angle.", "method": "Born–Oppenheimer molecular dynamics in plane-wave PAW DFT, with r²SCAN in VASP, a cutoff of 400 eV and no dipole correction. It has a shifted 2×2 mesh, Gaussian smearing of 0.2 eV, whose free energy it follows, and the PAW files N, O and Ta_pv.", "search": "The kicked atoms are given one common velocity, and the rest start still, at 0 K. Velocity Verlet moves them on VASP's forces, with no thermostat and a time step that keeps each move under about 0.1 Å. As bonds stretch, the electrons are solved again from spin-polarised starts, and a lower state is taken. A trial near the threshold then goes back to about where that state became the lower. The energy that it still gains is added to the outward motion of the kicked atoms and their ligands. A trial ends once the leading atom has turned back, or has come clear, with whatever it carries, by 2.5 Å more than the covalent radii's sum and at least 4 Å, or by 0.8 Å less once it's over the whole slab and pulled by under 0.2 eV/Å. One that does neither in 1.6 ps or 700 steps, or that nears the slab's next image, counts as not leaving. One that is clear counts as leaving if it has energy to spare. That is its kinetic energy along the normal, less the binding that remains and the numerical drift of the total energy, of which a hot molecule, or one with atoms that weren't kicked, is charged only its rise's share. The binding comes from the slab and the fragment calculated apart, each neutral and as it stands. Kicks are tried until one that takes it off and one that doesn't lie within 6%. That assumes that a stronger kick never does less, which can fail where the atom runs into others or can take them with it. Where that seemed likely, a weaker kick was tried too.", "limits": "This is one site and one direction, and counts only the first flight. What leaves is taken to be neutral, and the electrons stay in their lowest state that was found. Their total spin is free to change, which a real flight may be too quick for, and would then cost more. There are no vibrations, which would spread the threshold, and no spin–orbit coupling, which would lower it for a heavy open-shell atom. It isn't the ion energy at which sputtering begins, since an ion passes on only part of its energy, and that has to be turned outwards.", "check_against_measurements": "Three thresholds in r²SCAN were checked against electron-beam damage. A threshold's largest part is the energy to free an atom, which was checked by 24 elements' cohesive energies, without zero-point or spin–orbit terms. In r²SCAN those are a mean of 0.36 eV (6%) off, and the differences between elements 0.51 eV (25%), of which 94% have the right sign. The three thresholds meet the marks that were set beforehand, and those differences miss theirs, of 20%. Neither check has a surface of this sort, so it's unchecked.", "slab": "Ta₃₂N₂₈O₄, over 77 Å². The slab was cut from the bulk crystal, with 4 atomic layers. The lowest 2 are held at the bulk's places. The modified layer is the lowest, in r²SCAN+rVV10 in our DFT code, of those that learned potentials proposed after 9,677 trial structures. A plasma leaves a layer that is less ordered, and often thicker. A search found a rearranged form of the unmodified surface that r²SCAN+rVV10 puts 0.93 eV a cell lower, which wasn't used. Its lattice is r²SCAN+rVV10's, from our DFT code. Its free atoms were relaxed in r²SCAN in VASP, to a largest force of 0.03 eV/Å.", "threshold_in_r²SCAN": {"eV": 8.87, "between_eV": [8.651, 9.127], "found": "where the spare energy vanishes, by interpolation", "the_O_leaves_just_above_it_as": "O", "ratio_to_the_frozen_removal_energy": 1.08}, "doubts": ["Some of these results are doubtful; see the notes after them."], "the_kicked_atoms": {"about": "In r²SCAN, before the kick. Bonds are judged by distance, up to 1.25 times the covalent radii's sum, but none is counted between a compound's cations, and only one for an H on a non-metal. Bader's charges scatter by about 0.1 e between like atoms.", "kicked_mass_Da": 16.0, "depth_of_the_O_under_the_highest_atom_Å": 0.0, "bonds_to_the_rest_Å": {"O–Ta": [1.88, 2.07]}, "Bader_charges_e": {"the_kicked_O": -1.12, "mean_of_the_atoms_that_hold_it": {"Ta": 2.17}}, "the_slab's_moment_μB": 3.5}, "frozen_removal_energy": {"about": "The energy to take the kicked atoms far away with every atom frozen, theirs and the slab's, as single points on the r²SCAN structure. The slab and the free atoms are each neutral, and each the lowest that a few starting spins led to. The other methods start from r²SCAN's electronic states, and only rVV10 has long-range dispersion. Nothing relaxes, so it's more than a desorption energy.", "eV": {"r²SCAN": 8.25, "r²SCAN+rVV10": 8.29, "PBEsol": 8.65, "RPBE": 7.78}, "the_methods": "agree that it costs energy", "spread_eV": 0.87, "spread_%_of_r²SCAN's": 10.5, "moments_in_r²SCAN_μB": {"free O": 2, "the slab that is left": 0.18}}, "trials_in_r²SCAN": [{"kick_eV": 8.651, "outcome": "O comes clear, but would fall back", "after_fs": 77, "steps_calculated": 40, "highest_rise_Å": 3.12, "kinetic_energy_along_the_normal_eV": 0.28, "binding_that_remains_eV": 0.46, "spare_eV": -0.27, "drift_of_the_total_energy_%_of_the_kick": 1.1}, {"kick_eV": 9.127, "outcome": "O leaves", "after_fs": 66, "steps_calculated": 39, "highest_rise_Å": 3.28, "kinetic_energy_along_the_normal_eV": 0.72, "binding_that_remains_eV": 0.41, "spare_eV": 0.31, "drift_of_the_total_energy_%_of_the_kick": 0.0}, {"kick_eV": 11.85, "outcome": "O leaves", "after_fs": 42, "steps_calculated": 38, "highest_rise_Å": 3.36, "kinetic_energy_along_the_normal_eV": 3.52, "binding_that_remains_eV": 0.37, "spare_eV": 3.2, "drift_of_the_total_energy_%_of_the_kick": -0.5}], "the_slowest_flight_that_left": {"about": "In r²SCAN, after the kick of 9.127 eV. The rise, the kinetic energy and the pull are along the normal, for the centre of mass of the kicked atoms with any ligands that hung on them, less any that have broken away. Their moment is that within the PAW spheres, which hold only part of it.", "columns": ["fs", "rise_Å", "kinetic_energy_eV", "the_cell's_potential_energy_eV", "pull_back_eV_per_Å", "moment_μB"], "rows": [[5.32, 0.54, 7.17, 1.96, 5.73, 0.0], [11.77, 1.06, 4.14, 4.85, 5.27, 0.0], [20.36, 1.58, 2.32, 6.37, 2.23, 0.99], [29.19, 2.0, 1.58, 6.98, 1.43, 1.13], [43.96, 2.58, 1.02, 7.56, 0.62, 1.25], [58.46, 3.05, 0.79, 7.68, 0.33, 1.32]], "hardest_pull_eV_per_Å": 5.97, "at_a_rise_of_Å": 0.71, "as_O_comes_clear": {"angle_from_the_normal_deg": 30, "kinetic_energy_of_its_sideways_motion_eV": 0.24, "kinetic_energy_of_the_slab_eV": 0.47, "largest_move_of_an_atom_of_the_slab_Å": 0.18}}, "least_energy_of_a_particle_that_could_give_the_kick": {"about": "By the kinematics of one elastic head-on collision, from the r²SCAN threshold. They hold only for one direct hit from behind the atom, as by an electron that has crossed a thin foil, and aren't thresholds for a plasma's ions.", "an_ion_eV": {"He": 13.9, "Ne": 8.99, "Ar": 10.9, "Kr": 16.5, "Xe": 22.9}, "an_electron_keV": 61.1}, "tests_of_the_method": {"The frozen removal energy in r²SCAN on a shifted 4×4 mesh": {"eV": 8.24, "difference_eV": -0.01, "difference_%": -0.1}}, "structure": {"about": "In Å, with atoms counted from 0.", "cell": [[8.774, 0.0, 0.0], [0.0, 8.774, 0.0], [0.0, 0.0, 22.9]], "symbols": ["Ta", "Ta", "Ta", "Ta", "Ta", "Ta", "Ta", "Ta", "N", "N", "N", "N", "N", "N", "N", "N", "Ta", "Ta", "Ta", "Ta", "Ta", "Ta", "Ta", "Ta", "N", "N", "N", "N", "N", "N", "N", "N", "Ta", "Ta", "Ta", "Ta", "N", "Ta", "Ta", "Ta", "Ta", "N", "N", "N", "N", "Ta", "Ta", "Ta", "Ta", "N", "Ta", "Ta", "Ta", "Ta", "N", "N", "N", "N", "N", "N", "O", "O", "O", "O"], "positions": [[2.194, 4.387, 2.0], [4.387, 6.581, 2.0], [2.194, 0.0, 2.0], [4.387, 2.194, 2.0], [6.581, 4.387, 2.0], [0.0, 6.581, 2.0], [6.581, 0.0, 2.0], [0.0, 2.194, 2.0], [4.387, 4.387, 2.0], [6.581, 6.581, 2.0], [4.387, 0.0, 2.0], [6.581, 2.194, 2.0], [0.0, 4.387, 2.0], [2.194, 6.581, 2.0], [0.0, 0.0, 2.0], [2.194, 2.194, 2.0], [4.387, 4.387, 4.194], [6.581, 6.581, 4.194], [4.387, 0.0, 4.194], [6.581, 2.194, 4.194], [0.0, 4.387, 4.194], [2.194, 6.581, 4.194], [0.0, 0.0, 4.194], [2.194, 2.194, 4.194], [6.581, 4.387, 4.194], [0.0, 6.581, 4.194], [6.581, 0.0, 4.194], [0.0, 2.194, 4.194], [2.194, 4.387, 4.194], [4.387, 6.581, 4.194], [2.194, 0.0, 4.194], [4.387, 2.194, 4.194], [6.602, 4.409, 6.395], [-0.044, 6.537, 6.391], [6.554, -0.034, 6.417], [0.034, 2.221, 6.417], [0.006, -0.006, 6.338], [-0.008, 4.361, 8.322], [1.096, 7.679, 9.425], [-0.924, 0.923, 9.725], [2.201, 2.22, 8.322], [-0.119, 6.462, 8.551], [4.444, 6.674, 8.678], [-2.142, 4.44, 8.63], [2.101, 4.331, 8.679], [11.012, 0.044, 6.391], [4.366, 2.172, 6.395], [10.933, -4.414, 6.417], [4.414, -2.159, 6.417], [4.377, -4.377, 6.332], [4.413, 0.008, 8.321], [5.484, 3.291, 9.671], [3.117, -3.116, 9.725], [6.555, -2.201, 8.321], [4.335, 2.141, 8.631], [8.867, 2.25, 8.679], [2.313, 0.119, 8.551], [6.524, -0.093, 8.679], [6.591, 2.184, 6.332], [2.187, 6.587, 6.337], [4.346, -4.345, 10.666], [6.622, 2.155, 10.666], [2.102, 6.679, 10.932], [0.091, 8.677, 10.933]], "held_atoms": [0, 1, 2, 3, 4, 5, 6, 7, 8, 9, 10, 11, 12, 13, 14, 15, 16, 17, 18, 19, 20, 21, 22, 23, 24, 25, 26, 27, 28, 29, 30, 31], "kicked_atoms": [62], "direction_of_the_kick": [0, 0, 1], "moves_of_over_0.2_Å_by_the_end_of_the_trial_at_9.127_eV": {"O 62": [0.63, -0.64, 3.28]}}, "notes_on_the_results": {"doubts": ["r²SCAN gives this metal's slab magnetic moments, which the real one probably lacks."]}, "run_times": ["r²SCAN relaxation in VASP (64 atoms): 952 s on 32 vCPUs (AMD EPYC).", "single point in VASP (r²SCAN), 7 runs (63 to 64 atoms): 729 to 2,394 s each on 32 vCPUs (AMD EPYC, Intel Xeon).", "single points of a free atom or molecule in VASP, in several spin states (r²SCAN) (1 atoms): 37 s on 16 vCPUs (AMD EPYC).", "a leg of a r²SCAN trajectory in VASP, 12 runs (64 atoms): 3,866 to 11,245 s each on 32 vCPUs (AMD EPYC, Intel Xeon).", "single points in VASP (r²SCAN, r²SCAN+rVV10, PBEsol, RPBE), 2 runs (63 to 64 atoms): 750 to 1,305 s each on 32 vCPUs (AMD EPYC, Intel Xeon).", "single points of a free atom or molecule in VASP, in several spin states (r²SCAN, r²SCAN+rVV10, PBEsol, RPBE) (1 atoms): 45 s on 16 vCPUs (AMD EPYC).", "r²SCAN single point in VASP, with Bader's charges by critic2 (64 atoms): 664 s on 32 vCPUs (AMD EPYC)."]}